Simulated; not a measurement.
{"formula": "SrZn", "space_group": "Pnma", "property": "a calculation that gave no result", "of": {"calculation": "magnetocrystalline anisotropy", "settings": {"functional": "r2SCAN", "self-consistent": false}}, "method": {"name": "magnetocrystalline anisotropy, for the crystal as relaxed in r²SCAN", "program": "dft"}, "caution": "The crystal's structure or ground state is in some doubt; see the notes after the results.", "structure": {"cell": {"a": 8.837, "b": 4.574, "c": 6.217}, "sites": [["Sr", "4c", 0.1781, 0.25, 0.1057], ["Zn", "4c", 0.024, 0.25, 0.5873]], "relaxed_in": "r²SCAN", "starting_structure": "a calculated one from the Materials Project"}, "ground_state": {"method": "r²SCAN", "program": "dft", "energy_above_hull_meV_per_atom": 0, "magnetic_order": "ferromagnetic", "kind_of_order_is_decided_in_this_method": false}, "notes_on_the_results": {"notes": ["The anisotropy is not settled, since the spins' response to spin–orbit coupling could not be solved.", "The remaining notes are on the crystal's structure and ground state.", "DFT often gives a metal weak moments that the real one lacks, so this one's may not be real."]}, "run_times": {"this_calculation": ["r²SCAN single point with force-theorem magnetic anisotropy, stopped by an error (8 atoms, 192 k-points, spin-polarised): 29 s on 16 vCPUs (AMD EPYC)."]}}